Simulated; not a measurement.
{"subject": "Diffusion of one Ta adatom on monolayer MoS₂", "series": ["Adatoms on monolayer MoS₂, in which the adatom changes", "Ta adatoms on free-standing monolayers, in which the monolayer changes"], "substrate": "The cell has Mo₁₆S₃₂ and one adatom, in 12.69 × 12.69 Å at 60°, and is 18.6 Å high. The sheet is free-standing, with no atom held, and its unstrained r²SCAN+rVV10 lattice constant is 3.172 Å. The clean slab was relaxed in each semilocal method, also from one random shake, which found nothing lower by over 0.02 eV.", "method": {"r²SCAN+rVV10": "Plane-wave PAW in the DFT code, with a cutoff of 450 eV (the middle of a smooth one), 2 × 2 k-points centred on Γ, Gaussian smearing of 0.01 eV extrapolated to zero, and a dipole correction. Spin is collinear, with a free moment. Each site and saddle is converged to 0.03 eV/Å on DFT's own forces, and each saddle's DFT curvature along its path is negative or nearly zero, unless a doubt says otherwise. Forces had an SCF tolerance of 1e-6 eV an atom, which is looser than the default. Each energy had the default, and the program's search for lower electronic states.", "rev-vdW-DF2": "Converged in the same way at its own lattice constant (-0.1%), with a cutoff of 420 eV. Its points began at r²SCAN+rVV10's, and it had no search of its own for other sites or paths.", "PBEsol": "Converged in the same way at its own lattice constant (-1.0%), with a cutoff of 420 eV. Its points began at r²SCAN+rVV10's, and it had no search of its own for other sites or paths.", "HSE06+D3(BJ)": "Single points on r²SCAN+rVV10's structures, at 420 eV, with the search for lower electronic states. D3 has its published weights, under which its coefficients can jump along a path, so the barriers are HSE06's without it. Only each route's highest saddle was repeated.", "search": "The learned potential PET-MAD-S v1.6.0 and then PET-OMat-S v1.0.0, corrected to this case's 23 r²SCAN+rVV10 points, proposed the structures. From 6 unlike places it found 3 sites and traced 3 paths between sites. Exchange with the surface's atoms isn't covered. Every energy here is DFT's, but which sites a saddle joins, and the stability of each point in other directions, rest on that corrected potential.", "left_out": "The energies have no zero-point or thermal part, and no spin–orbit coupling. The cell is neutral, and the surface has no defects but those named."}, "known_errors": ["Against 87 measured barriers on flat faces, mostly of metals, r²SCAN+rVV10's median error is 26% (0.08 eV), more often too high than too low, which misses our mark of 20%. Between cases that share an adatom or a substrate and differ by over 0.1 eV, it has the right order in 169 of 186 pairs, with a mean error of 47% of the mean difference. The measurements have errors too, and those of different laboratories sometimes differ severalfold. Only 9 of them aren't on metals (Ge(001), Si(001), TiO2(110), graphene), and there the median error is 31% (0.09 eV), or 26% in PBEsol.", "Against 26 measured adsorption energies of metal atoms, nearly all on metals, r²SCAN+rVV10's median error is 26% (0.53 eV; always guessing the measured median gives 15%), and it binds too strongly in 21. That misses our mark of 10%.", "A harder search from other starts, begun on another potential, was made for 10 random cases of this sort. It changed 1 of 8 barriers by over 0.03 eV (+0.03 eV), and 1 more had a value in only one of the searches. Rearranged structures are only met by chance, and it met one over 0.1 eV below the usual search's lowest in none of those cases. In one its lowest site was 0.4 eV (15%) higher.", "In 5 random cases on sheets, a wider cell changed barriers by a mean of 0.01 eV (2% of their mean size) and at most 0.02 eV, and adsorption energies by a mean of 0.03 eV (1% of their mean size) and at most 0.08 eV. In 1 case the larger cell gave no barrier."], "meanings": "An adsorption energy is from the clean slab and the free atom, and is negative where the atom binds. A barrier for hopping is the highest saddle on the lowest route that was found from the adatom's lowest site to a copy of it, less that site's energy. A structure counts as rearranged, and not as a site, if an atom of the slab has left its place, or if the adatom lies over 2 Å below where it would touch the slab from above (by covalent radii).", "doubts": ["Some of these results are doubtful; see the notes after them."], "energies_eV": {"adsorption energy": {"r²SCAN+rVV10": -3.084, "rev-vdW-DF2": -3.133, "PBEsol": -3.667, "HSE06+D3(BJ)": -3.047}, "adsorption energy in the rearranged structure": {"r²SCAN+rVV10": -5.376}}, "not_found": ["r²SCAN+rVV10 has no barrier for hopping in the easiest direction, as the paths that were tried lead down into a rearranged structure."], "agreement_between_methods": ["The adsorption energy spans 0.620 eV among these 4 methods, or 19% of their mean size.", "They agree on the sign of each energy that more than one of them gives."], "sites_and_saddles_in_r²SCAN+rVV10": {"lowest site": {"place": "a hexagon's centre", "nearest_neighbours_A": "3 S at 2.22, 3 Mo at 3.13", "height_over_the_clean_slab's_outermost_atom_A": 1.05, "most_displaced_atom_of_the_slab": "S, by 0.33 Å", "adatom's_Bader_charge_e": 1.39, "adatom's_Hirshfeld_moment_muB": 0.78, "cell's_moment_muB": 1.0, "highest_filled_and_lowest_empty_level_at_the_sampled_k_points_from_the_vacuum_eV": {"r²SCAN+rVV10": [-4.86, -4.25], "HSE06+D3(BJ)": [-4.99, -4.0]}, "atoms_around_the_adatom_A": "Ta 0.00 0.00 0.00; S 1.79 -1.03 -0.82; S -1.79 -1.03 -0.82; S 0.00 2.06 -0.83; Mo 0.00 -1.79 -2.57; Mo 1.55 0.90 -2.57; Mo -1.55 0.90 -2.57; S 0.00 -3.67 -1.07; S 3.18 1.84 -1.07; S -3.18 1.84 -1.07"}, "rearranged structure": {"energy_over_the_lowest_site_eV": -2.292, "nearest_neighbours_A": "1 S at 2.18, 2 S at 2.50, 1 Mo at 2.68, 1 Mo at 2.69", "height_over_the_clean_slab's_outermost_atom_A": 0.41, "most_displaced_atom_of_the_slab": "S, by 2.22 Å, with its neighbours 1 Ta at 2.18 Å", "adatom's_Bader_charge_e": 1.49, "adatom's_Hirshfeld_moment_muB": 0.21, "cell's_moment_muB": 1.0, "highest_filled_and_lowest_empty_level_at_the_sampled_k_points_from_the_vacuum_eV": {"r²SCAN+rVV10": [-5.81, -5.3]}, "atoms_around_the_adatom_A": "Ta 0.00 0.00 0.00; S -1.12 -0.65 1.75; S 0.88 2.31 -0.40; S 2.44 -0.39 -0.40; Mo -0.70 1.48 -2.13; Mo 0.94 -1.35 -2.13; Mo -2.20 -1.27 -2.00; S -2.26 2.32 -0.49; S 0.88 -3.12 -0.49; Mo 2.49 1.44 -2.01; S -0.67 -0.39 -3.62; S -3.79 -0.38 -0.45; S -2.22 -3.09 -0.45"}}, "clean_surface": {"band_edges_on_a_Γ_centred_3x3_mesh_from_the_vacuum_eV": {"r²SCAN+rVV10": [-6.16, -4.39], "HSE06+D3(BJ)": [-6.38, -4.23]}, "the_same_at_the_k_points_of_the_adatom's_runs,_which_can_miss_the_edges": {"r²SCAN+rVV10": [-6.16, -4.21], "HSE06+D3(BJ)": [-6.42, -4.01]}}, "free_atom": {"moment_muB": {"r²SCAN+rVV10": 3.0, "rev-vdW-DF2": 3.0, "PBEsol": 3.0, "HSE06+D3(BJ)": 3.0}}, "notes_on_the_results": {"doubts": ["The search met a structure in which the atom has gone beneath the surface, or displaced or reacted with its atoms, and which is 2.29 eV lower in r²SCAN+rVV10. So any barriers are those of a metastable adatom, and the barrier to that structure, which wasn't calculated, may be lower."]}, "run_times": ["r²SCAN+rVV10 scan of a sheet's lattice constant in the DFT code (3 atoms): 13 s on 8 vCPUs (AMD EPYC).", "r²SCAN+rVV10 relaxation of a clean slab (48 atoms): 111 s on 16 vCPUs (AMD EPYC).", "search for sites and paths on the learned potential PET-MAD-S v1.6.0 (49 atoms): 103 s on 8 vCPUs (AMD EPYC).", "r²SCAN+rVV10 single points that steer the search in the DFT code, 4 runs (49 atoms): 63 to 201 s each on 16 vCPUs (AMD EPYC 9755, AMD EPYC 9R45, Intel Xeon).", "search for sites and paths on the learned potential PET-OMat-S v1.0.0, corrected to the DFT points so far, 4 runs (49 atoms): 265 to 1,010 s each on 8 vCPUs (AMD EPYC, Intel Xeon).", "r²SCAN+rVV10 points that settle a minimum, and its search for lower states, in the DFT code, 3 runs (49 atoms): 183 to 633 s each on 16 vCPUs (AMD EPYC, Intel Xeon).", "r²SCAN+rVV10 single point of a clean slab, with the search for lower states, in the DFT code (48 atoms): 105 s on 16 vCPUs (AMD EPYC).", "r²SCAN+rVV10 states of a free atom in the DFT code (1 atoms): 49 s on 8 vCPUs (AMD EPYC).", "r²SCAN+rVV10 single point of a clean slab, for its band edges, in the DFT code (48 atoms): 6 s on one H200.", "rev-vdW-DF2 scan of a sheet's lattice constant in the DFT code (3 atoms): 16 s on 8 vCPUs (AMD EPYC).", "rev-vdW-DF2 relaxation of a clean slab, 2 runs (48 atoms): 12 to 43 s each on 16 vCPUs (AMD EPYC).", "rev-vdW-DF2 single point of a clean slab, with the search for lower states, in the DFT code (48 atoms): 37 s on 16 vCPUs (AMD EPYC).", "rev-vdW-DF2 states of a free atom in the DFT code (1 atoms): 31 s on 8 vCPUs (AMD EPYC).", "rev-vdW-DF2 points that settle a minimum, and its search for lower states, in the DFT code (49 atoms): 149 s on 16 vCPUs (Intel Xeon).", "PBEsol scan of a sheet's lattice constant in the DFT code (3 atoms): 12 s on 8 vCPUs (AMD EPYC).", "PBEsol relaxation of a clean slab, 2 runs (48 atoms): 7 to 41 s each on 16 vCPUs (AMD EPYC).", "PBEsol single point of a clean slab, with the search for lower states, in the DFT code (48 atoms): 29 s on 16 vCPUs (AMD EPYC).", "PBEsol states of a free atom in the DFT code (1 atoms): 16 s on 8 vCPUs (AMD EPYC).", "PBEsol points that settle a minimum, and its search for lower states, in the DFT code (49 atoms): 122 s on 16 vCPUs (AMD EPYC).", "HSE06+D3(BJ) single point of a clean slab, with the search for lower states, in the DFT code (48 atoms): 26 s on one H100.", "HSE06+D3(BJ) states of a free atom in the DFT code (1 atoms): 51 s on 8 vCPUs (AMD EPYC).", "HSE06+D3(BJ) single point of a clean slab, for its band edges, in the DFT code (48 atoms): 9 s on one H100.", "HSE06+D3(BJ) single points, with the search for lower states, in the DFT code (49 atoms): 383 s on 32 vCPUs (Intel Xeon)."]}